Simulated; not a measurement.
{"formula": "KLi6TaO6", "space_group": "R-3m", "property": "band gap under pressure", "method": {"name": "r²SCAN, from cells of slightly less and more volume with the shape and atoms relaxed, at 0 K", "program": "dft", "known_error": "In our tests of r²SCAN on nine mostly stiff crystals without moments, the gap's dE/d ln V was on average 1.0 eV from the measured one and its dE/dP 7 meV per GPa, though a soft crystal's error per GPa can be many times that."}, "notes": ["The slopes leave out spin–orbit coupling, which can change them.", "The remaining notes are on the crystal's structure and ground state.", "In a wide-gap oxide of Ti, V, Nb, Ta, Mo or W, the gap in r²SCAN is typically 0 to 15% below the measured edge of absorption, by our tests."], "structure": {"cell": {"a": 8.191, "c": 7.188}, "sites": [["K", "3a", 0, 0, 0], ["Li", "18g", 0.3441, 0, 0.5], ["Ta", "3b", 0, 0, 0.5], ["O", "18h", 0.1187, 0.8813, 0.6531]], "relaxed_in": "r²SCAN", "starting_structure": "a calculated one from the Materials Project"}, "values": {"gap_slope_with_pressure_meV_per_GPa": 21.2, "gap_slope_with_log_volume_eV": -2.19, "least_direct_gap_slope_with_log_volume_eV": -2.28, "hydrostatic_bulk_modulus_GPa": 103}, "ground_state": {"method": "r²SCAN", "program": "dft", "energy_above_hull_meV_per_atom": 0, "band_gap_eV": 5.03, "band_gap_with_spin_orbit_eV": 4.94, "magnetic_order": "none"}, "notes_on_the_results": {"notes": ["With 2% less and more volume (steps of 0.02 in ln V), and the shape and atoms relaxed, the pressure changes by +2.15 and −1.97 GPa, which is a bulk modulus of 103 GPa. Each 1% of volume changes a by 0.35% and c by 0.30%.", "The r²SCAN gap changes by +43 meV when squeezed and by −44 meV when stretched, so dE/d ln V is −2.19 eV and dE/dP is 21.2 meV per GPa.", "The least direct gap changes by +45 meV when squeezed and by −46 meV when stretched, so its dE/d ln V is −2.28 eV and its dE/dP is 22.1 meV per GPa."]}, "run_times": {"this_property": ["r²SCAN relaxation in a fixed cell, 5 runs (14 atoms, 7×7×7 k-mesh): from 5 s (1 step) to 10 s (5 steps) on 16 vCPUs (AMD EPYC), summing to 36 s.", "r²SCAN single point with band energies, 3 runs (14 atoms, 80 k-points, bands at 25 k-points): 6 s each on 4 vCPUs (AMD EPYC), summing to 18 s.", "Together these used 11 vCPU-minutes."]}}